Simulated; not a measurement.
{"formula": "RbAuNpSe3", "space_group": "Cmcm", "property": "orbital make-up of the electronic states", "method": {"name": "r²SCAN+rVV10, with Löwdin's projections of the states", "program": "our DFT code", "known_error": "In our tests on 61 crystals, our DFT code and VASP agreed within 0.05 eV on a centre and 1 point on a share nine times in ten, but another choice of orbitals often changes a share by 10 to 60% of itself, and typically moves a centre by 0.1 eV, or by 0.3 for an early metal's d and 0.7 for a metal's p."}, "notes": ["Our DFT code projects the states on free atoms' orbitals, made orthogonal by Löwdin's method, and our own script averages over energy, so counts and shares are approximate.", "A shell's centre is the mean energy of the middle 80% of its filled states, over all its element's atoms, and its marks are the means around their 10% and 90% points. Its count includes its share of the bonds, so a formally empty shell has one too.", "Energies are from the valence-band top, and states are counted down to −12 eV, or −17 for Rb 4p, Np 6d and Se 4p. A shell may have gaps between its marks, so its centre is a mean and needn't be a level. Weight in a distant band can pull a mark far out, and the centre too.", "In reality the 5f states of Np are much changed by spin–orbit coupling and by correlation, which are left out, so their figures are only a rough guide.", "The shares of the highest filled and the lowest empty state are means over any states that are degenerate with them. Those within 0.3 eV can differ, since a flatter band nearby can outweigh that state.", "The rest of the states lies in shells that aren't named, such as most elements' outer s, or in no orbital, as between the atoms. Most metals' empty p shells aren't projected on, so their neighbours' counts and shares take in part of that weight.", "The d shell of Np is wide enough to take in part of the neighbours' states, so its weight in the filled states can be too high.", "These states are calculated without spin–orbit coupling, which would split Au 5d, Rb 4p and Se 4p.", "The remaining notes are on the crystal's structure and ground state.", "A partly filled 5f shell has several states in r²SCAN, and a calculation can end in one that is up to 0.1 eV per atom above the lowest, with another gap and another ranking of the magnetic orders.", "The ground state's moments on neptunium are the spins alone, without the orbital moments that spin–orbit coupling brings. The real moments on neptunium, and their order, may be quite different, or they may vanish.", "r²SCAN puts the filled 5f levels of neptunium too high and the empty ones too low, so the real gap may be much wider than r²SCAN's.", "r²SCAN+rVV10 can choose the wrong magnetic order, or give one to a crystal that really has none."], "caution": "The crystal's structure or ground state is in some doubt; see the notes after the results.", "structure": {"cell": {"a": 4.186, "b": 14.936, "c": 10.687}, "sites": [["Rb", "4c", 0, 0.2515, 0.25], ["Au", "4c", 0, 0.5438, 0.25], ["Np", "4a", 0, 0, 0], ["Se", "4c", 0, 0.9335, 0.25], ["Se", "8f", 0, 0.3722, 0.5421]], "relaxed_in": "r²SCAN+rVV10", "starting_structure": "a calculated one from the Open Quantum Materials Database"}, "values": {"filled_shells": {"Rb 4p": {"electrons_per_atom": 6.0, "centre_eV": -10.77, "lower_mark_eV": -10.9, "upper_mark_eV": -10.7}, "Au 5d": {"electrons_per_atom": 9.6, "centre_eV": -3.73, "lower_mark_eV": -4.7, "upper_mark_eV": -1.2}, "Np 6d": {"electrons_per_atom": 2.4, "centre_eV": null, "lower_mark_eV": null, "upper_mark_eV": -1.2}, "Np 5f": {"electrons_per_atom": 4.0, "centre_eV": -0.84, "lower_mark_eV": -1.8, "upper_mark_eV": -0.3}, "Se 4p": {"electrons_per_atom": 4.6, "centre_eV": -2.35, "lower_mark_eV": -4.7, "upper_mark_eV": -0.6}}, "shares_within_0.3_eV_of_the_valence_band_top_percent": {"Se 4p": 44, "Np 5f": 38, "Au 5d": 13, "Np 6d": 2, "the rest": 3}, "shares_within_0.3_eV_of_the_conduction_band_bottom_percent": {"Np 5f": 83, "Se 4p": 10, "Np 6d": 3, "Au 5d": 2, "the rest": 2}, "shares_of_the_highest_filled_state_percent": {"Se 4p": 52, "Np 5f": 28, "Au 5d": 19, "the rest": 2}, "shares_of_the_lowest_empty_state_percent": {"Np 5f": 91, "Np 6d": 4, "Se 4p": 3, "the rest": 2}}, "ground_state": {"method": "r²SCAN+rVV10", "program": "our DFT code", "energy_above_hull_meV_per_atom": 0, "magnetic_order": "antiferromagnetic"}, "notes_on_the_results": {"notes": ["Part of Np 6d lies far down, among the s bands, which pull its lower mark down to −12.6 eV, and can pull its centre too, which comes out at −3.87 eV, so neither is given as a value.", "The highest energy at which Rb 4p holds most of the states is −10.60 eV, and the next band begins 5.10 eV above that.", "The remaining notes are on the crystal's structure and ground state.", "The ground state's band edges weren't searched for again with spin–orbit coupling, so its gap with that may be too wide."]}, "run_times": {"this_property": ["Our DFT code, r²SCAN+rVV10 single point with density of states (24 atoms, 63 k-points, 312-point k-mesh for the density of states, spin-polarised): 4.9 min on 16 vCPUs (AMD EPYC)."]}}